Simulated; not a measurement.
{"formula": "Na5Np3O12", "space_group": "P-62m", "property": "electric field gradients and quadrupole couplings", "method": {"name": "r²SCAN+U (U = 1 eV on Np)", "program": "dft", "known_error": "In our tests on 74 crystals, none a known magnet or with a U, 83 quadrupole couplings lay typically 10% from the measured ones, but small ones can be far off, and in four salts with nearly degenerate d orbitals Fe's Mössbauer splittings were mostly 1.6 to 3 times too large."}, "notes": ["The gradients are for atoms at rest. Vzz is the tensor's principal value of largest size. A coupling is the size of eQVzz/h, for the isotope's tabulated quadrupole moment Q (Stone, IAEA, INDC(NDS)-0833, 2021). A site's number counts its element's sites in the structure's order.", "Spin–orbit coupling is left out, which can move the gradients at and beside Np. In our tests it moved some heavy elements' by next to nothing, and Bi's in Bi₂Se₃ by over half.", "The gradients are those of the magnetic state, whose order, uneven filling of the orbitals or slight distortion can give a site a gradient or an asymmetry that the structure's symmetry forbids. Where it makes a site's atoms differ, the largest is given. An NQR line leaves out the hyperfine field of that order, which would split it.", "The remaining notes are on the crystal's structure and ground state.", "The ground state's moments on neptunium are the spins alone, without the orbital moments that spin–orbit coupling brings. The real moments on neptunium, and their order, may be quite different, or they may vanish.", "r²SCAN+U can choose the wrong magnetic order, or give one to a crystal that really has none.", "With a U, an order of the f orbitals can distort a crystal far more than it really does."], "caution": "Some of these results are doubtful; see the notes after them.", "values": {"sites": {"Na1": {"Vzz_1e21_V_per_m2": -0.28, "asymmetry": 0.0, "Vzz_axis": "along c", "isotope": "23Na", "quadrupole_coupling_size_MHz": 0.697, "highest_NQR_line_MHz": 0.348}, "Na2": {"Vzz_1e21_V_per_m2": 1.05, "asymmetry": 0.89, "Vzz_axis": "along c", "isotope": "23Na", "quadrupole_coupling_size_MHz": 2.63, "highest_NQR_line_MHz": 1.48}, "Np1": {"Vzz_1e21_V_per_m2": null}, "Np2": {"Vzz_1e21_V_per_m2": null}, "O1": {"Vzz_1e21_V_per_m2": -3.62, "asymmetry": 0.48, "isotope": "17O", "quadrupole_coupling_size_MHz": 2.24, "highest_NQR_line_MHz": 0.644}, "O2": {"Vzz_1e21_V_per_m2": -4.34, "asymmetry": 0.4, "isotope": "17O", "quadrupole_coupling_size_MHz": 2.69, "highest_NQR_line_MHz": 0.783}, "O3": {"Vzz_1e21_V_per_m2": 3.38, "asymmetry": 0.48, "isotope": "17O", "quadrupole_coupling_size_MHz": 2.09, "highest_NQR_line_MHz": 0.603}, "O4": {"Vzz_1e21_V_per_m2": 4.16, "asymmetry": 0.42, "isotope": "17O", "quadrupole_coupling_size_MHz": 2.58, "highest_NQR_line_MHz": 0.749}}}, "structure": {"cell": {"a": 9.571, "c": 6.934}, "sites": [["Na", "4h", "1/3", "2/3", 0.2484], ["Na", "6i", 0.2902, 0, 0.2505], ["Np", "3f", 0.6652, 0, 0], ["Np", "3g", 0.6651, 0, 0.5], ["O", "6i", 0.5319, 0, 0.2555], ["O", "6i", 0.799, 0, 0.2557], ["O", "6j", 0.216, 0.442, 0], ["O", "6k", 0.2169, 0.4426, 0.5]], "relaxed_in": "r²SCAN+U (U = 1 eV on Np)", "starting_structure": "a calculated one from the Alexandria database"}, "ground_state": {"method": "r²SCAN+U", "program": "dft", "energy_above_hull_meV_per_atom": 48, "magnetic_order": "ferromagnetic", "kind_of_order_is_decided_in_this_method": false}, "notes_on_the_results": {"notes": ["In 10²¹ V/m², Vzz comes out as −100 (asymmetry 0.11) at Np1 and −116 (asymmetry 0.33) at Np2. That isn't given as a value, since the f shell may be partly filled, and this calculation can't be relied on for which of its orbitals are filled.", "At O1, O2, O3 and O4, a coarser mesh of k-points may change the gradient by up to a quarter, or by 0.04 × 10²¹ V/m² where it is small.", "Where the asymmetry is near 1, Vzz's sign and axis say little.", "The remaining notes are on the crystal's structure and ground state.", "The crystal's relaxation began in space group P-62m with 20 atoms in the primitive cell, and didn't keep that symmetry.", "The magnetic order is undecided, since the runs disagree on how the lowest states rank.", "The electrons with a U may settle in several states, and this is the lowest that a search found in this cell.", "The ground state's Fermi level lies less than 0.1 eV above a gap of about 0.5 eV, with 1 electron between them for every 40 atoms, and about 0.1 eV below a gap of about 1.1 eV, with 2 holes between them for every 40 atoms.", "The crystal comes out as a metal with its U, which suits insulators: a U favours moments, and an order of charges or orbitals that would open a gap can be missed."]}, "run_times": {"this_property": ["r²SCAN+U single point with electric field gradients, 2 runs (40 atoms, spin-polarised): 90 s (150 k-points) and 5.8 min (288 k-points) on 16 vCPUs."]}}